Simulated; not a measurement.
{"formula": "WMoSe4", "space_group": "P-6m2", "property": "barrier to an ion's migration", "of": {"ion": "Se", "charge": -2, "mechanism": "vacancy", "path": "the easiest"}, "method": {"name": "r²SCAN+rVV10 in a supercell, on paths from nudged elastic bands in the learned potential PET-MAD", "program": "The DFT code, with UPET 0.3.1 and ASE 3.30 for the paths", "known_error": "For doubly charged ions in crystals without moments we have compared only four barriers with measurements, which plain r²SCAN missed by 0.1 to 0.3 eV, three of them too low."}, "notes": ["The values leave out spin–orbit coupling."], "caution": "The crystal's structure or ground state is in some doubt; see the notes after the results.", "values": {"barrier_eV": null}, "structure": {"cell": {"a": 3.305, "c": 13.125}, "sites": [["W", "1a", 0, 0, 0], ["Mo", "1d", "1/3", "2/3", 0.5], ["Se", "2h", "1/3", "2/3", 0.1267], ["Se", "2i", "2/3", "1/3", 0.3737]], "relaxed_in": "r²SCAN+rVV10", "starting_structure": "a calculated one from the Open Quantum Materials Database"}, "ground_state": {"method": "r²SCAN+rVV10", "program": "dft", "energy_above_hull_meV_per_atom": 3, "magnetic_order": "none"}, "notes_on_the_results": {"notes": ["No barrier is given, since with the charge of Se as a simple ion, the vacancy's supercell has an empty level that is no higher than the top of the crystal's valence band, so the vacancy wouldn't keep that charge in r²SCAN+rVV10.", "The search ran in the learned potential PET-MAD, in a supercell of 48 atoms that repeats every 8.7 Å, with the crystal's lattice held. The vacancy is made by removing Se²⁻, against a uniform background charge.", "As the potential relaxes it, without DFT, the vacancy is lowest at Se2. It is 0.44 eV higher at Se1.", "Energies are counted from the vacancy's lowest form, and the potential's values, with the same correction for the cell's size, are in brackets. Those values and all of the potential's other figures below come from structures that the potential relaxed and DFT didn't. The vacancy's hop calculated in r²SCAN+rVV10 is one from Se2 to Se2, of 3.31 Å along [110], with its saddle at 1.74 eV (1.76).", "The potential's own energies, on structures that it relaxed and DFT didn't, give 1.76 eV. Taken as they stand, DFT's give a path along [110] at 1.74 eV, which includes −0.08 eV for the cell's size, from structures that the potential relaxed and DFT didn't. That figure fails a check, so it may be far off, and doesn't count as a value.", "In the supercell the potential has 1.84 eV for the saddle that limits its own easiest path, and on the same structures, with no atom moved, a second potential, PET-OMat, has 1.87 eV.", "The remaining notes are on the crystal's structure and ground state.", "The crystal's relaxation began in space group Amm2 with 6 atoms in the primitive cell, and ended within 0.03 Å of the higher symmetry of space group P-6m2.", "At its size, the gap in r²SCAN+rVV10 is typically 20 to 40% too narrow, by our tests, and can be under half the real one."]}, "run_times": {"this_property": ["The learned potential PET-MAD, relaxations and nudged elastic bands for a vacancy's hops, then single points of the smaller cell in PET-OMat (47 atoms, at least 10 paths, minima and saddles relaxed again with 287 atoms): 8.0 min on 16 vCPUs (AMD EPYC).", "The learned potential PET-MAD, finite-difference Hessian to precondition DFT's steps, 2 runs (47 atoms): 34 s each on 4 vCPUs (Intel Xeon).", "r²SCAN+rVV10 single point, 5 runs (47 atoms, 1 k-point, charged cell): 23 to 30 s each on 4 vCPUs (AMD EPYC), summing to 2.2 min.", "Together these used 2.4 vCPU-hours."]}}